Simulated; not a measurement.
{"formula": "Nb3Mo7", "space_group": "C2/m", "property": "plasma frequency and Fermi velocity", "method": {"name": "r²SCAN", "program": "The DFT code and BoltzTraP2 26.3.1", "known_error": "In our tests on 28 metals, its plasma frequencies missed the measured ones by 13% in the median and were mostly too high, most of all in the magnets Fe and FeSn, at 1.7 and 2.6 times the measured."}, "notes": ["BoltzTraP2 interpolated the bands from 7676 irreducible k-points. The sums over the Fermi surface are at 300 K, without spin–orbit coupling. The plasma frequency is Drude's, unscreened. All electrons are taken to have one mean free path λ, which isn't calculated. Correlations that make electrons heavier are left out."], "caution": "Some of these results are doubtful; see the notes after them.", "structure": {"cell": {"a": 13.534, "b": 4.513, "c": 5.53, "beta": 105.75}, "sites": [["Nb", "2a", 0, 0, 0], ["Nb", "4i", 0.1993, 0, 0.7999], ["Mo", "2c", 0, 0, 0.5], ["Mo", "4i", 0.1997, 0, 0.3027], ["Mo", "4i", 0.3998, 0, 0.6004], ["Mo", "4i", 0.4014, 0, 0.1025]], "relaxed_in": "r²SCAN", "starting_structure": "a calculated one from the Alexandria database"}, "values": {"plasma_frequency_eV": 7.19, "rms_fermi_velocity_1e5_m_per_s": 8.12, "resistivity_times_mean_free_path_1e-16_ohm_m2": 8.15, "lowest_plasma_frequency_eV": 6.99, "highest_plasma_frequency_eV": 7.39, "resistivity_times_mean_free_path_along_best_axis_1e-16_ohm_m2": 7.81, "resistivity_times_mean_free_path_along_worst_axis_1e-16_ohm_m2": 8.34}, "ground_state": {"method": "r²SCAN", "program": "dft", "energy_above_hull_meV_per_atom": 6, "magnetic_order": "none"}, "notes_on_the_results": {"notes": ["The plasma frequency is 7.39 eV at 12° from the normal to the bc plane, 7.17 along b and 6.99 at 12° from c, with a root mean square of 7.19. On their own k-mesh, these sums have 0.49 states per eV and atom at the Fermi level.", "The resistivity times λ is 7.81 × 10⁻¹⁶ Ω m² at 13° from [101], 8.32 along b and 8.34 at 21° from c, with a harmonic mean of 8.15.", "These figures aren't quite converged: between the two densest k-meshes that were used, the lowest, the middle and the highest plasma frequency differ by 0.21, 0.26 and 0.18 eV, and their root mean square by 3%."]}, "run_times": {"this_property": ["r²SCAN single point with band energies, 17 runs (10 atoms, 315 k-points): from 10 s (bands at 138 k-points) to 56 s (bands at 1,096 k-points) on 16 vCPUs, summing to 6.3 min.", "BoltzTraP2, band interpolation and Boltzmann transport, 4 runs (10 atoms, 9 bands): from 10 s (138 irreducible k-points) to 60 s (2,806 irreducible k-points) on 4 vCPUs, summing to 1.7 min.", "BoltzTraP2, band interpolation and Boltzmann transport (10 atoms, 9 bands, 7,676 irreducible k-points): 2.8 min on 32 vCPUs (AMD EPYC).", "Together these used 3.2 vCPU-hours."]}}